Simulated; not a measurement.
{"formula": "LaPdAl4Ge2", "space_group": "R-3m", "property": "relaxed structure and formation energy", "method": {"name": "r²SCAN", "program": "dft", "known_error": "On alloys and other crystals with few anions or none in our tests, it missed measured formation enthalpies by 0.05 eV per atom and volumes by 1.5% on average. Its competing phases and elements may have used one too. Put on one zero, their energies agreed within 0.13 meV per atom in nine of ten, but about one magnetic run in fifty ended in another state."}, "notes": ["A learned potential took the relaxation's first steps, and DFT finished it. No distortion of lower symmetry was looked for, except any that an order of spins or orbitals brings, so the crystal may be unstable against one.", "The hull is built from a list of measured and predicted phases of these elements, in the same method. Most of those were relaxed by a learned potential and then loosely by DFT, which in a few left the potential's cell as it was.", "In our tests the cohesive energies of 22 transition metals missed by 0.4 eV per atom on average, and a compound carries its elements' errors in proportion.", "The states at the Fermi level are averaged over about 0.1 eV.", "A label such as Al1 counts that element's sites, in the structure's order.", "The formation energy is relative to double hcp La, fcc Pd (ferromagnetic in r²SCAN, unlike the real metal; the moments lower that metal by about 10 meV per Pd atom), fcc Al and diamond Ge.", "Our list of phases has no other structure of this formula, so none was compared."], "values": {"formation_energy_eV_per_atom": -0.636, "energy_above_hull_meV_per_atom": 0, "cohesive_energy_eV_per_atom": 4.41, "band_gap_eV": 0.0, "states_at_fermi_level_per_eV_per_atom": 0.2, "unenhanced_sommerfeld_coefficient_mJ_per_K2_per_mol_of_atoms": 0.46, "density_g_per_cm3": 5.06, "volume_Å3_per_atom": 20.43, "magnetic_order": "none", "dimensions_of_bonding": 3, "is_polar": false, "nearest_neighbours_Å": {"Pd–Al": 2.52, "Al–Ge": 2.59, "La–Ge": 3.09}, "neighbours": {"La": "6 Ge at 3.09 Å [octahedron, angles 86 to 94°]", "Pd": "8 Al (2 at 2.52 and 6 at 2.54 Å) [cube]", "Al1": "3 Pd at 2.54 Å, 1 Ge at 2.68 Å and 6 Al (3 at 2.86 and 3 at 2.99 Å)", "Al2": "1 Pd at 2.52 Å, 3 Ge at 2.59 Å and 3 Al at 2.99 Å", "Ge": "4 Al (3 at 2.59 and 1 at 2.68 Å) and 3 La at 3.09 Å"}, "shortest_distances_of_other_pairs_Å": {"La–Al": 3.74}, "lowest_mixture_of_other_formulas": [{"formula": "LaAl2Ge2", "space_group": "P-3m1", "share_of_atoms": 0.625, "formation_energy_eV_per_atom": -0.549, "structure_is_from": "the Materials Project"}, {"formula": "Pd8Al21", "space_group": "I4_1/a", "share_of_atoms": 0.201, "formation_energy_eV_per_atom": -0.556, "structure_is_from": "the Materials Project"}, {"formula": "Pd2Al3", "space_group": "P-3m1", "share_of_atoms": 0.174, "formation_energy_eV_per_atom": -0.804, "structure_is_from": "the Materials Project"}], "energy_above_that_mixture_meV_per_atom": -42}, "structure": {"cell": {"a": 4.196, "c": 32.165}, "sites": [["La", "3a", 0, 0, 0], ["Pd", "3b", 0, 0, 0.5], ["Al", "6c", 0, 0, 0.1903], ["Al", "6c", 0, 0, 0.4217], ["Ge", "6c", 0, 0, 0.2737]], "relaxed_in": "r²SCAN", "before_relaxation": {"source": "a guess, made by putting other elements into another crystal's structure, and relaxing or resizing it with learned potentials", "space_group": "R-3m", "cell": {"a": 4.222, "c": 31.919}, "sites": [["La", "3a", 0, 0, 0], ["Pd", "3b", 0, 0, 0.5], ["Al", "6c", 0, 0, 0.19], ["Al", "6c", 0, 0, 0.4209], ["Ge", "6c", 0, 0, 0.2731]]}}, "notes_on_the_results": {"notes": ["The relaxed crystal is itself among the listed phases, one built by analogy with a form of NdAuAl₄Ge₂.", "No moments survive from a start with parallel spins."]}, "run_times": {"relaxation_and_ground_state": ["The learned potential PET-MAD, first guess at the structure, which DFT may not use (8 atoms): 10 s on 4 vCPUs (Intel Xeon).", "r²SCAN single point, 4 runs (8 atoms): from 7 s (242 k-points, light settings) to 18 s (675 k-points) on 4 vCPUs (AMD EPYC), summing to 46 s.", "r²SCAN relaxation (8 atoms, 338 k-points, 5 steps): 11 s on 16 vCPUs (AMD EPYC).", "r²SCAN single point with band energies (8 atoms, 338 k-points, bands at 144 k-points): 9 s on 16 vCPUs (AMD EPYC).", "Together these used 9.1 vCPU-minutes."]}}